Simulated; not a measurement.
{"formula": "Ga3AlN4", "space_group": "Pm", "property": "point defect", "of": {"defect": "N on Ga's site", "site": ["Ga", "1b", 0.0001, 0.5, 0.4964]}, "method": {"name": "r²SCAN supercell at one k-point, searched from several starting structures in PBEsol, corrected for its size, and set against HSE06's band edges", "program": "VASP 6.6.1, with our DFT code for the band edges and the permittivity, and pydefect 0.10.1 for the correction", "known_error": "This sort of defect wasn't checked systematically, but donors' levels deeper than 0.1 eV were 0.4 eV from measured ones on average, and anion vacancies' 0.6 eV; formation energies were 0.5 eV off for Schottky and Frenkel pairs, nearly all in halides, and a like calculation of neutral oxygen vacancies was 0.8 eV off."}, "notes": ["N₂ is taken as no richer than at 1000 K and 1 bar, and all else is at 0 K.", "The remaining notes are on the crystal's structure and ground state.", "The gap in r²SCAN is typically 20 to 30% too narrow, by our tests."], "caution": "Some of these results are doubtful; see the notes after them.", "structure": {"cell": {"a": 5.139, "b": 3.163, "c": 5.477, "beta": 90.04}, "sites": [["Ga", "1a", 0, 0, 0], ["Ga", "1a", 0.4994, 0, 0.6653], ["Ga", "1b", 0.0001, 0.5, 0.4964], ["Al", "1b", 0.4987, 0.5, 0.1642], ["N", "1a", 0.3819, 0, 0.0055], ["N", "1a", 0.879, 0, 0.6653], ["N", "1b", 0.3798, 0.5, 0.4909], ["N", "1b", 0.8675, 0.5, 0.1642]], "relaxed_in": "r²SCAN", "starting_structure": "a calculated one from the Materials Project"}, "values": {"host_band_gap_eV": 3.72, "stable_charges": [2, 1, 0, -1], "further_charges_may_be_stable": true, "transition_levels": [{"charges": "+2/+1", "above_valence_band_eV": 0.81, "below_conduction_band_eV": 2.91}, {"charges": "+1/0", "above_valence_band_eV": 2.01, "below_conduction_band_eV": 1.71}, {"charges": "0/-1", "above_valence_band_eV": 2.46, "below_conduction_band_eV": 1.25}], "formation_energy_with_fermi_level_at_valence_band_top_eV": {"+2": 6.13, "+1": 6.94, "0": 8.95, "-1": 11.41, "-2": 15.21}, "formation_energy_with_fermi_level_in_mid_gap_eV": 8.8, "growth_for_these_energies": {"favours_the_defect": "most", "chemical_potentials_from_elements_at_0_K_eV": {"N": -1.03, "Ga": -0.28}, "in_equilibrium_with": ["N₂ gas at 1000 K and 1 bar", "solid AlN from the Materials Project"]}, "opposite_growth": {"chemical_potentials_from_elements_at_0_K_eV": {"N": -1.31, "Ga": 0.0}, "in_equilibrium_with": ["elemental Ga", "solid AlN from the Materials Project"], "adds_to_formation_energy_eV": 0.55}, "unpaired_electrons": {"+2": 0, "+1": 1, "0": 0, "-1": 1}, "capture_of_a_carrier": {"charge_before": 0, "captures": "hole", "zero_phonon_line_eV": 2.01, "relaxation_energy_eV": 0.77, "mean_phonon_energy_meV": 51, "huang_rhys_factor": 15.1, "classical_barrier_to_nonradiative_capture_eV": 0.5, "emission_peak_if_radiative_eV": 1.24, "emission_width_at_300_K_eV": 0.54}}, "ground_state": {"method": "r²SCAN", "program": "our DFT code", "energy_above_hull_meV_per_atom": 4, "magnetic_order": "none"}, "notes_on_the_results": {"notes": ["Charges from +2 to −2 were calculated, in a supercell of 64 atoms whose images lie 9.8 Å apart. There, at one mean-value k-point, away from Γ, VASP relaxed 19 defect structures with PBEsol, and then, with r²SCAN, the best at each charge that the defect held. A relaxation stops, often at its first step in the second functional, once it is predicted to gain under 4 meV more in the first or 8 meV in the second, and that gain is counted. One that runs out of steps may have up to 50 meV left. The size correction (after Kumagai and Oba) uses a static permittivity of 9.0 to 10.1 by axis. Of two sites it is on the one that is lowest at a charge of +2, by 0.26 eV in PBEsol. Its other charges were started only there, and on another site its levels may differ.", "Aligned by the mean electrostatic potential, HSE06's valence-band top lies 0.58 eV below r²SCAN's, and its conduction-band bottom 0.26 eV above r²SCAN's, whose gap is 2.88 eV with the supercell's settings. Unless it is said below, a deep level stays put while those edges move, so its depth changes by that edge's shift.", "At a charge of +2, it has 4 N at 1.53 to 1.58 Å, where Ga had 4 N at 1.94 Å. At a charge of +1, with one unpaired electron and 77% of the atoms' spin on two N, it has 3 N at 1.48 Å, where Ga had 4 N at 1.94 Å (of which 1 N is now 2.40 Å away), and lies 0.3 Å off the site. At a charge of 0, it has 3 N at 1.53 Å, where Ga had 4 N at 1.94 Å (of which 1 N is now 2.76 Å away), and lies 0.3 Å off the site. At a charge of −1, with one unpaired electron and 69% of the atoms' spin on one N, it has 2 N at 1.49 Å, where Ga had 4 N at 1.94 Å (of which 2 N are now 2.48 to 2.67 Å away), and lies 0.5 Å off the site.", "At a charge of −2 it or the atoms near it can rearrange, but the best such structure that was found misses being stable by 0.08 eV where it comes nearest: it has 2 N at 1.52 to 1.56 Å, where Ga had 4 N at 1.94 Å (of which 2 N are now 2.62 to 2.88 Å away), and lies 0.8 Å off the site.", "These energies put the crystal 4 meV per atom above its competing phases of other formulas, which is within the functional's error, so it is taken as level with them, which narrows the chemical potentials' range or fixes them.", "At a charge of 0 the defect can capture a hole from the valence-band top, which frees 2.01 eV. The atoms then move, by 2.5 amu^½ Å in mass-weighted distance, and give 0.77 eV to phonons, so the emission peaks at 1.24 eV. Of that relaxation, 0.20 eV is the correction for the cell's size, mostly for the ions' polarisation beyond it. The motion and its forces are only those within the cell. By the forces that set off that motion, the phonons' mean energy is 51 meV, and so the Huang–Rhys factor is 15. That makes the band 0.47 eV wide at half its height in the cold, and 0.54 eV at 300 K. The two states' parabolas cross 0.50 eV up, which is the classical barrier to capture without light. Any error in HSE06's gap passes into these energies. Stiff modes rule the phonons' mean energy, so the Huang–Rhys factor is a lower bound. In our tests in GaN, this method's emission peaks were 0.15 to 0.9 eV too low.", "It didn't settle on every site, so a lower one may have been missed.", "A separate search, for the crystal's doping limits, found this defect lower, with a formation energy at the valence-band top of 11.23 eV at a charge of −1, 14.56 eV at −2 and 17.99 eV at −3, though perhaps on another site. So a stable charge or a level may be missing or wrong here.", "Only the nearest neighbours are listed, so longer bonds may be left out. HSE06 often makes so wide a gap too narrow, by a few tenths of an eV or, in the widest, by over 2 eV, so levels may lie further from one edge or both than is given, and one just inside the true gap may be missed. The edges' error also passes into the formation energies of charged states, and of those with a shallow or localised carrier.", "The remaining notes are on the crystal's structure and ground state.", "An estimate puts this formula's other structure higher. It rests on a stored DFT result in our DFT code's r²SCAN."]}, "run_times": {"this_property": ["Our DFT code, r²SCAN single point (8 atoms, 90 k-points): 5 s on 4 vCPUs (AMD EPYC 9R45).", "Our DFT code, HSE06 single point with band energies (8 atoms, 108 k-points, bands at 1 k-point): 26 s on 16 vCPUs (Intel Xeon).", "Our DFT code, r²SCAN single point with band energies (8 atoms, 216 k-points, bands at 4 k-points): 6 s on 4 vCPUs (AMD EPYC 9R45).", "Our DFT code, r²SCAN DFPT Γ-point phonons, permittivity and Born charges with their ground state (8 atoms, 168 k-points, further k-points of its own for the field's response): 50 s on 4 vCPUs (Intel Xeon Platinum 8488C).", "pydefect, finite-size charge corrections, 19 runs: 2 to 3 s each on 4 vCPUs (Intel Xeon), summing to 40 s.", "Its runs, timed or not, include those on the perfect crystal, and any on an element, but not those behind its hull of competing phases."]}}